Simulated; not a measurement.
{"material": "Bi(0001) on V₂C(110) (ζ-Fe₂N structure)", "family": "metal films on conducting carbides and nitrides", "design": {"metal": "Bi(0001)", "substrate": "V2C(110)"}, "interface": "Bi(0001) on V₂C(110) (ζ-Fe₂N structure)", "metal_structure": "α-arsenic", "model": "A clean film on a clean face, at 0 K. It is strained to a common cell with at least six of its atoms to a layer, and never to a smaller one or a multiple of that, even where the two lattices match, so it usually meets the face at many different sites. The work of adhesion is the work to part them, or twice the metal's surface energy if that is less. The contact angle follows from it by the Young–Dupré equation.", "method": "r²SCAN+rVV10 with PAW at 450 eV, in the DFT code. The learned potential PET-MAD searched for the face's reconstruction and the film's placing, and DFT relaxed the lowest that it found, with the ceramic's lower half held and the film's outer layers rigid. There is no dipole correction. Each material's crystal and surface energy, and an insulator's band edges, were calculated once beforehand, and aren't among this design's timed runs.", "check_against_measurements": {"summary": "The work of adhesion was compared with published wetting, mostly read at second hand (Samsonov 1980, Xiao 1996, Nicholas 1998, Frage 2002, and others). Nearly all is of liquid drops, whose works were divided by 0.78, the median ratio of the liquids' measured tensions to the calculated surface energies. Only six pairs on these crystals were scored, too few for a verdict. Changes between Ag, Cu, Co and Ni on TiN were 0.89 J/m² off, against 1.68 for predicting none. The one change of substrate was 2.7 J/m² off, against a single doubtful angle for Co on ZrN, so the least change is supported only for a change of metal. On TiN and TiC, Ag, Cu, Co and Sn came out 0.5 to 1.2 J/m² too high. Pairs that reacted in the laboratory or were disputed were left out, though some are allowed here, such as Co on TiC. The angle was not scored, and the height is unchecked. Those six are all on the rock salt structure. Two that were found later, Cu on Mo₂C and Ag on Ti₂SnC, were missed by 0.1 and 0.2 J/m². The second was calculated to wet fully, so its value is just twice silver's surface energy. The other structures are unchecked, as are films of Sb, Bi and compounds.", "properties": {"work of adhesion": {"bar": "missed, with an error in a change of 1.30 J/m² where at most 0.45 was allowed, on 4 independent changes where 8 were needed", "least_change_taken_as_resolved": "1.5 J/m²"}}}, "warnings": ["To fit the cell, the film is strained by over 7% in one direction, far more than a thick film would hold. The work to part is that strained film's, while the metal's surface energy, which sets the contact angle and caps the work of adhesion, is the unstrained one.", "There is no spin–orbit coupling, which weakens the bonds of metallic bismuth, and lowers the conduction edge of a compound of lead or bismuth."], "caution": "Some of these results are doubtful; see the notes after them.", "work_of_adhesion_J_per_m2": 0.62, "work_to_part_J_per_m2": 2.0, "work_to_part_before_sides_relax_J_per_m2": 2.36, "work_to_part_by_PET_MAD_J_per_m2": 1.54, "given_back_as_sides_relax_J_per_m2": {"film": 0.18, "ceramic": 0.18}, "contact_angle_degrees": 0, "metal_surface_energy_J_per_m2": 0.31, "ceramic_surface_energy_mean_of_both_faces_J_per_m2": 3.64, "first_layer_above_highest_ceramic_atom_angstrom": 1.75, "first_layer_to_nearest_ceramic_atom": {"Bi–V": {"least_angstrom": 2.66, "mean_angstrom": 2.71, "film_atoms": 8, "film_atoms_near_the_least": 8, "near_means_within_angstrom": 0.35}, "Bi–C": {"least_angstrom": 3.14, "mean_angstrom": 3.29, "film_atoms": 8, "film_atoms_near_the_least": 8, "near_means_within_angstrom": 0.35}}, "in_the_top_angstrom_of_a_cell_of_the_bare_face": "4 V and 2 C", "area_angstrom2": 145.5, "film_principal_strains": [0.0894, -0.0564], "angle_as_laid_between_film_shortest_in_plane_bond_and_face_shortest_repeat_degrees": 11.8, "k_mesh": [3, 2, 1], "crystals": ["V₂C is indexed in Pbcn, with a = 4.503 Å, b = 5.727 Å, c = 4.994 Å, as DFT relaxed it. It started from the Crystallography Open Database's entry 1533881, which PET-MAD relaxed first.", "Bi is indexed in R-3m, with a = 4.521 Å, c = 12.034 Å, as DFT relaxed it. It started from the Crystallography Open Database's entry 9009658, which PET-MAD relaxed first."], "structure_relaxed_by_PET_MAD": {"cell_angstrom": [[-7.286, 4.994, 0.0], [-7.286, -14.982, 0.0], [0.0, 0.0, 32.229]], "elements": ["V", "V", "V", "V", "V", "V", "V", "V", "V", "V", "V", "V", "V", "V", "V", "V", "C", "C", "C", "C", "C", "C", "C", "C", "C", "C", "C", "C", "C", "C", "C", "C", "V", "V", "V", "V", "V", "V", "V", "V", "V", "V", "V", "V", "V", "V", "V", "V", "V", "V", "V", "V", "V", "V", "V", "V", "V", "V", "V", "V", "V", "V", "V", "V", "C", "C", "C", "C", "C", "C", "C", "C", "C", "C", "C", "C", "C", "C", "C", "C", "V", "V", "V", "V", "V", "V", "V", "V", "V", "V", "V", "V", "V", "V", "V", "V", "V", "V", "V", "V", "V", "V", "V", "V", "V", "V", "V", "V", "V", "V", "V", "V", "C", "C", "C", "C", "C", "C", "C", "C", "C", "C", "C", "C", "C", "C", "C", "C", "V", "V", "V", "V", "V", "V", "V", "V", "V", "V", "V", "V", "V", "V", "V", "V", "Bi", "Bi", "Bi", "Bi", "Bi", "Bi", "Bi", "Bi", "Bi", "Bi", "Bi", "Bi", "Bi", "Bi", "Bi", "Bi", "Bi", "Bi", "Bi", "Bi", "Bi", "Bi", "Bi", "Bi", "Bi", "Bi", "Bi", "Bi", "Bi", "Bi", "Bi", "Bi", "Bi", "Bi", "Bi", "Bi", "Bi", "Bi", "Bi", "Bi", "Bi", "Bi", "Bi", "Bi", "Bi", "Bi", "Bi", "Bi"], "positions_angstrom": [[-10.632, -7.85, 5.5], [-10.632, -2.856, 5.5], [-3.346, 2.138, 5.5], [-3.346, -2.856, 5.5], [-14.273, -9.629, 5.5], [-6.988, -9.629, 5.5], [-6.988, 0.359, 5.5], [-6.988, -4.635, 5.5], [-11.749, -5.456, 6.363], [-4.463, -5.456, 6.363], [-11.749, -10.451, 6.363], [-4.463, -0.462, 6.363], [-8.106, -7.03, 6.362], [-8.106, -2.035, 6.362], [-8.106, -12.024, 6.362], [-8.106, 2.958, 6.362], [-6.268, -11.305, 5.989], [-6.268, -6.311, 5.989], [-6.268, 3.677, 5.989], [-6.268, -1.317, 5.989], [-9.911, -6.175, 5.989], [-9.911, -1.181, 5.989], [-9.911, -11.169, 5.989], [-2.626, -1.181, 5.989], [-7.427, -8.739, 7.144], [-7.427, -3.745, 7.144], [-7.427, -13.733, 7.144], [-7.427, 1.249, 7.144], [-11.07, -8.74, 7.144], [-11.07, -3.746, 7.144], [-3.784, 1.248, 7.144], [-3.784, -3.746, 7.144], [-9.254, -9.602, 7.074], [-9.254, -4.608, 7.074], [-1.968, 0.386, 7.074], [-9.254, 0.386, 7.074], [-12.897, -7.878, 7.074], [-5.611, -7.878, 7.074], [-5.611, 2.11, 7.074], [-5.611, -2.884, 7.074], [-10.301, -7.07, 7.968], [-10.301, -2.076, 7.968], [-10.301, -12.064, 7.968], [-3.015, -2.076, 7.968], [-6.658, -10.41, 7.967], [-6.658, -5.416, 7.967], [-13.944, -10.41, 7.967], [-6.658, -0.422, 7.967], [-7.798, -7.873, 8.883], [-7.798, -2.879, 8.883], [-7.798, -12.867, 8.883], [-7.798, 2.115, 8.883], [-11.441, -9.606, 8.883], [-11.441, -4.612, 8.883], [-4.155, 0.382, 8.883], [-4.155, -4.612, 8.883], [-8.856, -5.373, 9.702], [-8.856, -0.379, 9.702], [-8.856, -10.367, 9.702], [-1.57, -0.379, 9.702], [-12.499, -7.112, 9.702], [-5.213, -7.112, 9.702], [-5.213, 2.876, 9.702], [-5.213, -2.118, 9.702], [-7.048, -11.237, 9.756], [-7.048, -6.242, 9.756], [-7.048, 3.746, 9.756], [-7.048, -1.248, 9.756], [-10.691, -6.242, 9.756], [-3.406, -6.242, 9.756], [-10.691, -11.237, 9.756], [-3.406, -1.248, 9.756], [-8.193, -8.742, 10.651], [-8.195, -3.745, 10.653], [-8.195, -13.735, 10.652], [-8.197, 1.248, 10.655], [-11.837, -8.742, 10.652], [-4.552, -8.739, 10.652], [-4.554, 1.249, 10.657], [-4.554, -3.74, 10.658], [-13.667, -9.615, 10.688], [-6.38, -9.614, 10.688], [-6.383, 0.375, 10.693], [-6.382, -4.617, 10.69], [-10.023, -7.869, 10.687], [-10.025, -2.872, 10.688], [-10.025, -12.86, 10.689], [-2.741, -2.868, 10.694], [-11.084, -5.378, 11.535], [-3.8, -5.374, 11.537], [-11.085, -10.373, 11.546], [-3.804, -0.381, 11.554], [-7.444, -7.109, 11.539], [-7.451, -2.108, 11.546], [-7.442, -12.106, 11.545], [-7.447, 2.88, 11.545], [-12.274, -7.892, 12.417], [-4.982, -7.877, 12.415], [-4.994, 2.107, 12.424], [-4.995, -2.871, 12.424], [-8.633, -9.608, 12.414], [-8.63, -4.608, 12.417], [-1.362, 0.394, 12.417], [-8.643, 0.402, 12.427], [-6.044, -10.385, 13.332], [-6.056, -5.378, 13.321], [-13.341, -10.384, 13.338], [-6.068, -0.385, 13.343], [-9.686, -7.113, 13.328], [-9.706, -2.106, 13.342], [-9.697, -12.093, 13.347], [-2.43, -2.087, 13.356], [-11.522, -6.266, 13.306], [-4.252, -6.248, 13.321], [-11.532, -11.254, 13.332], [-4.264, -1.252, 13.361], [-7.886, -6.231, 13.328], [-7.907, -1.219, 13.335], [-7.885, -11.229, 13.326], [-7.899, 3.763, 13.314], [-12.695, -8.781, 14.262], [-5.389, -8.771, 14.247], [-5.442, 1.227, 14.266], [-5.435, -3.764, 14.254], [-9.047, -8.721, 14.25], [-9.056, -3.726, 14.258], [-9.062, -13.7, 14.26], [-9.078, 1.294, 14.271], [-10.851, -9.581, 14.172], [-10.847, -4.59, 14.141], [-3.589, 0.429, 14.189], [-3.59, -4.564, 14.152], [-7.212, -12.907, 14.166], [-7.199, -7.917, 14.134], [-7.236, 2.088, 14.161], [-7.228, -2.899, 14.151], [-8.313, -5.321, 15.019], [-8.399, -0.323, 15.025], [-8.3, -10.316, 15.0], [-1.053, -0.329, 14.982], [-11.97, -7.169, 14.976], [-4.655, -7.174, 15.007], [-4.748, 2.845, 15.003], [-4.76, -2.158, 15.046], [-7.477, -2.492, 16.837], [-11.109, 0.116, 16.841], [-14.501, -2.749, 16.817], [-14.466, -7.573, 16.885], [-14.637, -12.332, 16.895], [-18.163, -0.211, 16.82], [-18.116, -5.119, 16.878], [-18.231, -9.736, 16.903], [-8.403, 0.1, 18.189], [-12.073, 2.737, 18.185], [-15.445, -0.227, 18.149], [-15.51, -5.194, 18.476], [-15.668, -9.891, 18.553], [-11.767, -2.624, 18.129], [-11.828, -7.67, 18.439], [-19.388, -7.364, 18.59], [-6.502, 1.094, 21.105], [-10.145, 3.592, 21.105], [-11.055, -0.778, 21.105], [-11.966, -5.148, 21.105], [-12.877, -9.518, 21.105], [-14.698, 1.719, 21.105], [-15.609, -2.651, 21.105], [-16.52, -7.021, 21.105], [-8.323, -0.986, 22.718], [-11.966, 1.511, 22.718], [-12.877, -2.859, 22.718], [-13.788, -7.229, 22.718], [-14.698, -11.599, 22.718], [-16.52, -0.362, 22.718], [-17.43, -4.732, 22.718], [-18.341, -9.102, 22.718], [-9.234, 1.303, 25.116], [-12.877, 3.8, 25.116], [-13.787, -0.57, 25.116], [-14.698, -4.94, 25.116], [-15.609, -9.31, 25.116], [-10.145, -3.067, 25.116], [-11.055, -7.437, 25.116], [-19.252, -6.813, 25.116], [-6.502, 1.094, 26.729], [-10.145, 3.592, 26.729], [-11.055, -0.778, 26.729], [-11.966, -5.148, 26.729], [-12.877, -9.518, 26.729], [-14.698, 1.719, 26.729], [-15.609, -2.651, 26.729], [-16.52, -7.021, 26.729]]}, "structure_relaxed_by_DFT": {"cell_angstrom": [[-7.286, 4.994, 0.0], [-7.286, -14.982, 0.0], [0.0, 0.0, 32.229]], "elements": ["V", "V", "V", "V", "V", "V", "V", "V", "V", "V", "V", "V", "V", "V", "V", "V", "C", "C", "C", "C", "C", "C", "C", "C", "C", "C", "C", "C", "C", "C", "C", "C", "V", "V", "V", "V", "V", "V", "V", "V", "V", "V", "V", "V", "V", "V", "V", "V", "V", "V", "V", "V", "V", "V", "V", "V", "V", "V", "V", "V", "V", "V", "V", "V", "C", "C", "C", "C", "C", "C", "C", "C", "C", "C", "C", "C", "C", "C", "C", "C", "V", "V", "V", "V", "V", "V", "V", "V", "V", "V", "V", "V", "V", "V", "V", "V", "V", "V", "V", "V", "V", "V", "V", "V", "V", "V", "V", "V", "V", "V", "V", "V", "C", "C", "C", "C", "C", "C", "C", "C", "C", "C", "C", "C", "C", "C", "C", "C", "V", "V", "V", "V", "V", "V", "V", "V", "V", "V", "V", "V", "V", "V", "V", "V", "Bi", "Bi", "Bi", "Bi", "Bi", "Bi", "Bi", "Bi", "Bi", "Bi", "Bi", "Bi", "Bi", "Bi", "Bi", "Bi", "Bi", "Bi", "Bi", "Bi", "Bi", "Bi", "Bi", "Bi", "Bi", "Bi", "Bi", "Bi", "Bi", "Bi", "Bi", "Bi", "Bi", "Bi", "Bi", "Bi", "Bi", "Bi", "Bi", "Bi", "Bi", "Bi", "Bi", "Bi", "Bi", "Bi", "Bi", "Bi"], "positions_angstrom": [[-10.632, -7.85, 5.5], [-10.632, -2.856, 5.5], [-3.346, 2.138, 5.5], [-3.346, -2.856, 5.5], [-14.273, -9.629, 5.5], [-6.988, -9.629, 5.5], [-6.988, 0.359, 5.5], [-6.988, -4.635, 5.5], [-11.749, -5.456, 6.363], [-4.463, -5.456, 6.363], [-11.749, -10.451, 6.363], [-4.463, -0.462, 6.363], [-8.106, -7.03, 6.362], [-8.106, -2.035, 6.362], [-8.106, -12.024, 6.362], [-8.106, 2.958, 6.362], [-6.268, -11.305, 5.989], [-6.268, -6.311, 5.989], [-6.268, 3.677, 5.989], [-6.268, -1.317, 5.989], [-9.911, -6.175, 5.989], [-9.911, -1.181, 5.989], [-9.911, -11.169, 5.989], [-2.626, -1.181, 5.989], [-7.427, -8.739, 7.144], [-7.427, -3.745, 7.144], [-7.427, -13.733, 7.144], [-7.427, 1.249, 7.144], [-11.07, -8.74, 7.144], [-11.07, -3.746, 7.144], [-3.784, 1.248, 7.144], [-3.784, -3.746, 7.144], [-9.254, -9.602, 7.074], [-9.254, -4.608, 7.074], [-1.968, 0.386, 7.074], [-9.254, 0.386, 7.074], [-12.897, -7.878, 7.074], [-5.611, -7.878, 7.074], [-5.611, 2.11, 7.074], [-5.611, -2.884, 7.074], [-10.301, -7.07, 7.968], [-10.301, -2.076, 7.968], [-10.301, -12.064, 7.968], [-3.015, -2.076, 7.968], [-6.658, -10.41, 7.967], [-6.658, -5.416, 7.967], [-13.944, -10.41, 7.967], [-6.658, -0.422, 7.967], [-7.798, -7.873, 8.883], [-7.798, -2.879, 8.883], [-7.798, -12.867, 8.883], [-7.798, 2.115, 8.883], [-11.441, -9.606, 8.883], [-11.441, -4.612, 8.883], [-4.155, 0.382, 8.883], [-4.155, -4.612, 8.883], [-8.856, -5.373, 9.702], [-8.856, -0.379, 9.702], [-8.856, -10.367, 9.702], [-1.57, -0.379, 9.702], [-12.499, -7.112, 9.702], [-5.213, -7.112, 9.702], [-5.213, 2.876, 9.702], [-5.213, -2.118, 9.702], [-7.048, -11.237, 9.756], [-7.048, -6.242, 9.756], [-7.048, 3.746, 9.756], [-7.048, -1.248, 9.756], [-10.691, -6.242, 9.756], [-3.406, -6.242, 9.756], [-10.691, -11.237, 9.756], [-3.406, -1.248, 9.756], [-8.182, -8.746, 10.643], [-8.184, -3.747, 10.644], [-8.185, -13.736, 10.645], [-8.184, 1.25, 10.647], [-11.824, -8.74, 10.643], [-4.538, -8.739, 10.641], [-4.544, 1.255, 10.65], [-4.543, -3.733, 10.645], [-13.657, -9.615, 10.706], [-6.366, -9.613, 10.704], [-6.373, 0.375, 10.705], [-6.369, -4.613, 10.694], [-10.01, -7.869, 10.699], [-10.012, -2.875, 10.694], [-10.016, -12.858, 10.707], [-2.728, -2.865, 10.712], [-11.064, -5.373, 11.531], [-3.782, -5.358, 11.514], [-11.069, -10.369, 11.539], [-3.792, -0.372, 11.537], [-7.424, -7.115, 11.52], [-7.436, -2.113, 11.534], [-7.425, -12.108, 11.532], [-7.43, 2.878, 11.544], [-12.281, -7.855, 12.383], [-4.983, -7.829, 12.372], [-5.007, 2.14, 12.402], [-5.007, -2.818, 12.385], [-8.632, -9.64, 12.387], [-8.628, -4.655, 12.38], [-1.368, 0.367, 12.39], [-8.648, 0.367, 12.388], [-6.034, -10.335, 13.277], [-6.051, -5.328, 13.238], [-13.341, -10.349, 13.266], [-6.075, -0.344, 13.275], [-9.676, -7.157, 13.266], [-9.7, -2.158, 13.264], [-9.698, -12.115, 13.269], [-2.427, -2.111, 13.272], [-11.525, -6.262, 13.3], [-4.246, -6.219, 13.28], [-11.544, -11.25, 13.333], [-4.27, -1.232, 13.345], [-7.879, -6.251, 13.307], [-7.918, -1.225, 13.321], [-7.881, -11.231, 13.317], [-7.908, 3.77, 13.324], [-12.661, -8.782, 14.217], [-5.3, -8.742, 14.21], [-5.422, 1.234, 14.244], [-5.403, -3.744, 14.199], [-8.993, -8.732, 14.22], [-9.004, -3.751, 14.224], [-9.031, -13.69, 14.218], [-9.036, 1.296, 14.222], [-10.826, -9.589, 14.136], [-10.803, -4.615, 14.116], [-3.572, 0.432, 14.143], [-3.57, -4.546, 14.096], [-7.19, -12.894, 14.126], [-7.158, -7.92, 14.081], [-7.217, 2.118, 14.159], [-7.204, -2.885, 14.115], [-8.213, -5.308, 15.013], [-8.416, -0.309, 15.012], [-8.272, -10.299, 15.003], [-1.08, -0.293, 14.989], [-11.956, -7.193, 14.959], [-4.567, -7.149, 14.975], [-4.702, 2.808, 15.023], [-4.732, -2.173, 15.045], [-7.542, -2.546, 16.775], [-11.208, 0.232, 16.774], [-14.238, -2.856, 16.737], [-14.438, -7.596, 16.804], [-14.646, -12.291, 16.862], [-17.951, -0.372, 16.745], [-18.077, -4.957, 16.815], [-18.234, -9.633, 16.835], [-8.459, 0.148, 18.033], [-12.144, 2.87, 18.076], [-15.252, -0.395, 18.075], [-15.46, -5.164, 18.37], [-15.684, -9.819, 18.496], [-11.436, -2.748, 17.917], [-11.884, -7.596, 18.48], [-19.355, -7.204, 18.461], [-6.522, 1.044, 20.834], [-10.164, 3.542, 20.834], [-11.075, -0.828, 20.834], [-11.986, -5.198, 20.834], [-12.896, -9.568, 20.834], [-14.718, 1.669, 20.834], [-15.628, -2.701, 20.834], [-16.539, -7.071, 20.834], [-8.343, -1.036, 22.447], [-11.986, 1.461, 22.447], [-12.896, -2.909, 22.447], [-13.807, -7.279, 22.447], [-14.718, -11.649, 22.447], [-16.539, -0.412, 22.447], [-17.45, -4.782, 22.447], [-18.361, -9.152, 22.447], [-9.254, 1.253, 24.845], [-12.896, 3.75, 24.845], [-13.807, -0.62, 24.845], [-14.718, -4.99, 24.845], [-15.628, -9.36, 24.845], [-10.164, -3.117, 24.845], [-11.075, -7.487, 24.845], [-19.271, -6.863, 24.845], [-6.522, 1.044, 26.458], [-10.164, 3.542, 26.458], [-11.075, -0.828, 26.458], [-11.986, -5.198, 26.458], [-12.896, -9.568, 26.458], [-14.718, 1.669, 26.458], [-15.628, -2.701, 26.458], [-16.539, -7.071, 26.458]]}, "work_of_adhesion_is_capped": "The calculated work to part is larger than the metal's own work of cohesion, so the work of adhesion is the latter. The work to part is the interface's, and a margin of under about 0.1 J/m² doesn't settle which would break first.", "notes_on_the_results": {"warnings": ["The first layer's atoms have moved sideways against one another by 1.0 Å in rms, so that layer has turned or rearranged under the rest of the film, and the results are for that structure. In PET-MAD this placing takes 1.54 J/m² to part, against a median of 1.64 for all 16.", "Relaxed from where they part, the two sides would give 2.11 J/m². The work to part is less, since a side lies lower when it's relaxed as it was first made."]}, "run_times": ["search of a film's placings with PET-MAD (192 atoms): 314 s on 16 vCPUs (AMD EPYC).", "r²SCAN+rVV10 relaxation of a slab (192 atoms): 480 s on 60 vCPUs (Intel Xeon).", "r²SCAN+rVV10 relaxation of a slab, 4 runs (48 to 144 atoms): 68 to 595 s each on 16 vCPUs (AMD EPYC, Intel Xeon)."]}